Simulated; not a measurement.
{"formula": "La2CoPdN", "space_group": "P4/mmm", "property": "optical response and colour of a metal", "method": {"name": "r²SCAN", "program": "dft", "known_error": "In our tests on 21 metals, its reflectance near 633 nm missed the measured one by 4 percentage points in the median, but by 19 to 28 in copper, TiN and AuAl₂, and in an earlier test by 38 in VN."}, "notes": ["The spectrum is that of independent particles, without local fields or spin–orbit coupling. The free electrons' damping isn't calculated, but taken as 0.1 eV. The transitions between bands are smeared by 0.1 eV, and their lifetimes, which would smooth peaks and dips, are left out.", "A reflectance is a flat surface's at normal incidence, and the colour is that of its mirror reflection in daylight. They and ε are means over polarisations. The film is free-standing and has that mean ε, and the sunlight is AM1.5G. The sphere is far smaller than the wavelength, and a value for a range is a mean over photon energy. The dip is the lowest clear local minimum from 390 to 750 nm, and its place is only rough.", "These are the figures of the magnetic order that is given, and can change much with that order. The plasma energy and colour can be far off if the moments are false. r²SCAN misplaces the f levels of La, so the transitions from or to them are unreliable.", "The lowest plasmon is taken as the first energy at which ε₁ rises through zero with an ε₂ under 2, or under 5 if that zero is sharp. The strongest peak of energy loss can lie far higher.", "The remaining notes are on the crystal's structure and ground state.", "r²SCAN can give a metal moments that are too large, or that the real one lacks, and can choose the wrong order.", "r²SCAN puts the magnetic metals Cr, Fe and Co too low in energy beside many of their compounds, so this crystal's energy above the hull may be too high."], "structure": {"cell": {"a": 5.211, "c": 3.652}, "sites": [["La", "2e", 0, 0.5, 0.5], ["Co", "1a", 0, 0, 0], ["Pd", "1c", 0.5, 0.5, 0], ["N", "1b", 0, 0, 0.5]], "relaxed_in": "r²SCAN", "starting_structure": "a calculated one from the Alexandria database"}, "values": {"unscreened_plasma_energy_of_free_electrons_eV": 3.12, "polarisation_of_plasmon_and_onset": "along c", "lowest_plasmon_eV": 7.81, "interband_onset_eV": null, "reflectance_percent": {"450 nm": 47, "550 nm": 48, "633 nm": 50, "650 nm": 49}, "permittivity_at_633_nm": {"ε1": 2.0, "ε2": 17}, "dip_in_reflectance": {"wavelength_nm": 720, "reflectance_percent": 45}, "interband_ε2": {"0.5 eV": 35, "0.75 eV": 30, "1 eV": 28, "1.25 eV": 24, "1.5 eV": 17, "2 eV": 17, "3 eV": 9.6, "5 eV": 7.7}, "colour_CIELAB": {"L*": 75, "a*": 0, "b*": 2, "C*": 2}, "sunlight_absorbed_by_an_opaque_piece_percent": 49, "daylight_through_a_10_nm_film_percent": 29, "width_of_hyperbolic_range_eV": null, "absorption_of_a_small_sphere_in_water_um2_per_um3": {"400 to 700 nm": 19, "700 to 1350 nm": 6.8}, "mean_interband_ε2_from_800_to_2500_nm": 27}, "ground_state": {"method": "r²SCAN", "program": "dft", "energy_above_hull_meV_per_atom": 106, "magnetic_order": "antiferromagnetic"}, "notes_on_the_results": {"notes": ["The free electrons' plasma energy is 3.12 eV (2.9 across c and 3.5 along c). The plasmon is given for light polarised along c, where the crystal conducts best. That polarisation's ε₁ first rises through zero at 0.70 eV, but with an ε₂ of 30 that is too damped to count as a plasmon. The lowest zero that is sharp, or has little loss, is the plasmon at 7.81 eV. By axis, the lowest plasmons are: none under 8 eV (a zero at 0.82 eV is too damped) across c and 7.81 eV (a zero at 0.70 eV is too damped) along c.", "For light polarised along c, the ε₂ of the transitions between bands is already over 1 at 0.3 eV, the lowest energy that is looked at, so no onset is given. A clear window, in which it stays under 1 just above the plasmon, is looked for only where the plasmon lies under 5 eV.", "At 633 nm, depending on the polarisation, the reflectance runs from 46 to 53%, a contrast of 7 points.", "The absorption of a small sphere of it in water has no strong, clear peak between 0.5 and 5 eV, but rises to 61 μm² per μm³ by 5 eV. The sphere's plasmon needs ε₁ near −3.5 and a small ε₂.", "From 4.39 eV to 5.06 eV, ε₁ is negative for one polarisation and positive for another, and that is the widest of several such stretches. But to count as hyperbolic it has to be larger in size than ε₂ in both, and no such range is 0.05 eV wide. Within that stretch it comes nearest at 4.72 eV, where ε is 1.1 + 8.1i across c and −1.4 + 9.3i along c.", "The order of its spins splits polarisations that the structure makes alike, so its contrast between polarisations and any hyperbolic range may owe something to that order, and aren't given as values."]}, "run_times": {"this_property": ["r²SCAN single point with independent-particle optics (10 atoms, 512 k-points, 190 bands, k·p interpolation between the k-points, spin-polarised): 88 s on 16 vCPUs (AMD EPYC)."]}}